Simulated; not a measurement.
{"subject": "Segregation of Si in place of Mo to the coincidence interface of tetragonal MoSi2(110) with N-terminated WC-type TaN(0001)", "series": ["Guests in place of Mo at the coincidence interface of tetragonal MoSi2(110) with N-terminated WC-type TaN(0001), in which the guest changes", "Si in place of Mo at the interfaces of MoSi2 (C11b), in which the other material or the faces that meet changes"], "method": "Plane-wave PAW r²SCAN, at a cutoff of 510 eV, with no spin–orbit coupling, zero-point energy or entropy. The periodic cell has 141 sites and one guest for every 0.71 nm² of the interface, 9.0 Å from its images. Its size is fixed, and its second interface, whose atoms are held, is 14.3 Å away across the MoSi2. The learned potential PET-MAD proposed forms at the interface from 41 starts. r²SCAN relaxed 4 of those forms, mostly the likeliest to be lowest. The perfect crystal, in a cell of 81 sites, was searched likewise. A guest beside a vacancy wasn't tried, and a large one may lie lower there. Nor was it tried on the sites of the TaN or inside that, where it may lie lower. Relaxations ran to 0.015 eV/Å, looser than the program's default, on 6 k-points with a Gaussian smearing of 0.25 eV. Each energy is a single point on 33 k-points, at a smearing of 0.15 eV, with a search for lower electronic states, extrapolated to no smearing. In those the program solves a few k-points and interpolates to the rest, which isn't its default, and the search's trials take a coarser mesh. The other cells' meshes are about as dense. The other methods are such single points on r²SCAN's lowest structures, scaled to their own volume of MoSi2: PBEsol (480 eV, lengths × 0.9978) and RPBE (480 eV, lengths × 1.0101). Neighbours are an element's atoms up to 1.25 times as far as its nearest. A segregation energy is a form's energy less that of the guest's lowest form in the perfect crystal, so a negative one means that the interface binds it. The perfect crystal's lowest form was also relaxed in r²SCAN in a cell of 432 sites. That changes its lowest energy by -0.42 eV in r²SCAN, -0.34 eV in PBEsol and -0.31 eV in RPBE, and the segregation energies count from there. Whether the guest would dissolve or precipitate isn't tested.", "known_errors": "In our tests on 6 cases at interfaces, twice the area moved the lowest segregation energy by 0.04 eV on average (8% of the mean size, and at most 0.11 eV), and the change in the work of separation by 0.07 eV on average (8% of the mean size, and at most 0.18 eV). Harder searches on other potentials found a form over 0.05 eV lower, in the bulk or at the interface, in none of 20 random cases, and on the faces in 4 of 20. None of those tests had a compound wire or SiO2. In MoSi2 and WSi2 a defect's energy can converge slowly with the cell's size. So a weak binding's sign may differ at a lower coverage. ", "lab_check": "Too few measurements could be compared to pass or fail our segregation energies at interfaces. Against the only one, a loosely measured enthalpy at Al's interface with Al₂O₃, r²SCAN bound the guest too weakly, by 57% of the measured size.", "clean_interface": {"method": "r²SCAN", "surface_cells_of_wire_and_partner": [4, 9], "angle_between_their_shortest_lattice_vectors_deg": 0.1, "wire_strain_percent": 0, "partner_principal_strains_percent": [2.8, 2.5], "wire_thickness_A": 14.3, "partner_thickness_A": 10.6, "wire_atoms_in_a_full_layer": 12, "wire_atoms_added_at_the_interface": 6, "wires_outer_layers": [{"atoms": 6, "spacing_from_the_partners_first_layer_A": 1.35}, {"atoms": 12, "spacing_from_the_partners_first_layer_A": 3.45}], "pairs_across_the_interface": {"Mo-N": {"shortest_A": 2.06, "within_2.7_A": {"pairs_per_nm2": 8.5, "mean_A": 2.26}}, "Mo-Ta": {"shortest_A": 2.85, "within_3.89_A": {"pairs_per_nm2": 7.1, "mean_A": 3.18}}, "Si-N": {"shortest_A": 1.71, "within_2.18_A": {"pairs_per_nm2": 9.9, "mean_A": 1.8}}, "Si-Ta": {"shortest_A": 2.56, "within_3.37_A": {"pairs_per_nm2": 7.1, "mean_A": 2.83}}}, "work_of_separation_J_m2": 3.42, "parted_face": "The faces keep the interface's own arrangement or number of atoms, so they aren't both perfect.", "work_of_adhesion_against_a_perfect_face_J_m2": 2.63, "work_of_parting_one_layer_within_the_wire_J_m2": 4.0, "found_by": "learned potentials' searches over translations and the number of the wire's formula units, with the lowest forms relaxed in r²SCAN. The orientation and termination were chosen, and the interface was kept sharp.", "antisites": "The clean interface already has Si near a site of the crystal's Mo (0.3 Å from the plane). Sites here are named by their atoms in the clean cell. So a guest or vacancy in such an atom's place is really on the other sublattice, and its binding includes that antisite's removal, while the other element in its place restores the crystal's order."}, "in_the_perfect_crystal": [{"form": "in place of Mo", "r²SCAN": {"site_without_the_guest": {"neighbours": "10 Si at a mean 2.60 Å and 4 Mo at a mean 3.20 Å", "Voronoi_volume_A3": 13.3}, "guest_off_that_site_A": 0.4, "guest_to_neighbours_A": {"Si": [2.43, 2.43, 2.63, 2.64, 2.68, 2.68, 2.68, 2.69, 2.97, 2.97], "Mo": [2.92, 2.92, 3.54, 3.54]}, "guest_Voronoi_volume_A3": 13.9, "largest_move_of_the_host_A": 0.17, "guest_Bader_charge_e": 0.02}}], "at_the_interface": [{"form": "in place of Mo, 0.2 Å from the plane, towards the TaN", "such_places_per_nm2": 1.41, "r²SCAN": {"site_without_the_guest": {"Voronoi_volume_A3": 13.2}, "guest_off_that_site_A": 0.91, "guest_to_neighbours_A": {"N": [1.77, 1.78], "Mo": [2.45, 3.0]}, "guest_Voronoi_volume_A3": 12.8, "largest_move_of_the_host_A": 0.34, "guest_Bader_charge_e": 1.64, "segregation_energy_eV": -4.95}}, {"form": "in place of Mo, 0.1 Å from the plane (the tightest site)", "such_places_per_nm2": 1.41, "r²SCAN": {"site_without_the_guest": {"neighbours": "3 N at a mean 2.34 Å, 4 Si at a mean 2.58 Å, 3 Mo at a mean 2.97 Å and 1 Ta at a mean 2.85 Å", "Voronoi_volume_A3": 13.2}, "guest_off_that_site_A": 0.67, "guest_to_neighbours_A": {"N": [1.77], "Si": [2.36, 2.45, 2.86], "Mo": [2.4, 2.6]}, "guest_Voronoi_volume_A3": 13.3, "largest_move_of_the_host_A": 0.37, "guest_Bader_charge_e": 0.65, "segregation_energy_eV": -4.83}}, {"form": "in place of Mo, 2.1 Å from the plane (the roomiest site)", "such_places_per_nm2": 1.41, "r²SCAN": {"site_without_the_guest": {"neighbours": "9 Si at a mean 2.67 Å and 4 Mo at a mean 2.98 Å", "Voronoi_volume_A3": 14.2}, "guest_off_that_site_A": 0.51, "guest_to_neighbours_A": {"Si": [2.53, 2.53, 2.54, 2.56, 2.79, 2.9, 2.92, 3.12, 3.13], "Mo": [2.6, 2.61, 2.75, 3.19]}, "guest_Voronoi_volume_A3": 14.2, "largest_move_of_the_host_A": 0.56, "guest_Bader_charge_e": -0.15, "segregation_energy_eV": -3.75}}], "lowest_form": {"segregation_energy_eV": {"r²SCAN": -4.95, "PBEsol": -4.44, "RPBE": -4.41}, "agreement": "The methods agree on the sign. In r²SCAN, PBEsol and RPBE the interface binds the guest. They span 0.54 eV, or 11% of the largest."}, "cohesion": {"method": "The cell is parted between its two materials by 13 Å of vacuum, with a dipole correction, and relaxed. The change in the work of separation is the guest's energy on the faces less that in its lowest form at the interface (Rice and Wang's measure), so a positive one strengthens it and a negative one embrittles it. This is ideal brittle parting, with no plasticity, and it matters only as far as the guest gathers there. r²SCAN relaxed 3 of the potential's forms on the faces. The two materials stay joined at the cell's second interface.", "lab_check": "This sort missed its lab check, of the sign of a guest's effect on adhesion. With the guest in the lowest form that counted on either face, r²SCAN (in some cases r²SCAN+rVV10) had the right sign in 12 of 13 cases where it lowers a measured adhesion, and in 6 of 11 where it raises one (3 of 11 before we found values on oxides' faces unsound, and stopped counting them). With the guest kept on the wire's face those were 9 of 13 and 9 of 11. Most of the measurements are loose, and a bare face can be far more reactive than a real one.", "doubts": ["Some of these results are doubtful; see the notes after them."], "with_the_guest_on_the_face_of_the_wire": {"form": "in place of Mo, in the outermost plane of the face of MoSi2", "r²SCAN": {"site_without_the_guest": {"neighbours": "2 Mo at a mean 2.74 Å and 4 Si at a mean 2.51 Å"}, "guest_off_that_site_A": 0.69, "guest_to_neighbours_A": {"Si": [2.39, 2.4, 2.82], "Mo": [2.7, 2.83]}, "largest_move_of_the_host_A": 0.62, "guest_Bader_charge_e": -0.09, "change_in_work_function_eV": 0.45, "segregation_energy_eV": -6.57}, "change_in_work_of_separation_eV_per_guest": {"r²SCAN": -1.62, "PBEsol": -1.74, "RPBE": -1.57}}, "with_the_guest_on_the_face_of_the_other_material": {"form": "1.1 Å beyond the outermost plane of the face of TaN, with one Mo site left empty on the other face", "r²SCAN": {"site_without_the_guest": {"neighbours": "2 Mo at a mean 2.74 Å and 4 Si at a mean 2.51 Å"}, "guest_to_neighbours_A": {"N": [1.81, 1.81, 1.81]}, "largest_move_of_the_host_A": 0.32, "guest_Bader_charge_e": 2.15, "change_in_work_function_eV": -0.48}}, "notes_on_the_results": {"doubts": ["In r²SCAN, on the faces, the cell without the guest is magnetic, which may be an artefact.", "So its faces are metastable, and the value of a guest that disturbs them is unsure by up to about 0.9 eV."]}}, "structure": {"about": "The lowest form at the interface, relaxed in r²SCAN, in Å, from the guest outwards. The interface is normal to z.", "cell": [[9.035, 0.0, 0.0], [4.496, 7.837, 0.0], [0.503, -0.389, 24.841]], "atoms": "Si 0.00 0.00 0.00; N 1.38 0.04 1.11; N -1.37 0.01 1.14; Mo -0.71 -0.64 -2.25; Ta 0.05 -0.90 2.48; Si 0.32 -2.66 -0.59; Si 1.54 0.69 -2.29; N 0.12 -2.62 1.13; N 0.20 2.71 1.14; Mo -2.91 -0.61 -0.36; Si -0.80 1.99 -2.29; Ta -1.40 1.80 2.40; Ta 1.56 1.72 2.40; Si 1.63 -1.91 -2.33; Si -2.86 1.96 -0.41; Si 1.54 3.45 0.16; Ta -2.91 -0.88 2.42; Ta 3.03 -0.81 2.41; Si 3.74 -1.31 -0.07; Si -3.14 0.69 -2.43; N -2.94 2.59 1.17; N -1.44 0.04 3.87; N 2.90 2.72 1.13; N -2.94 -2.72 1.06; N 1.56 0.02 3.88; Si -0.89 -3.40 -2.38; Mo 1.44 3.24 -2.42; Si -3.02 -2.08 -2.29; Ta -1.38 -3.45 2.38; Ta 1.63 -3.47 2.35; Mo 3.75 -0.66 -2.41; Si 0.34 -0.01 -4.54; N -4.45 -0.10 1.12; N 0.10 -2.62 3.85; N 0.07 2.64 3.87; Si 3.65 1.91 -2.29; Si -1.90 -1.31 -4.54; Mo -1.92 1.28 -4.58; Mo 0.34 -2.61 -4.55; Si 0.33 2.59 -4.59; Ta 0.08 -0.85 5.28; Ta 4.53 1.75 2.35; Mo 2.59 1.29 -4.62; Si 2.62 -1.31 -4.61; N -2.93 -2.59 3.84; N 3.09 -2.58 3.85; N 3.08 2.63 3.85; Ta -1.43 1.77 5.28; Ta 1.58 1.77 5.26; N 4.59 0.03 3.84; Ta -2.93 -0.84 5.27; Ta -4.48 -3.43 2.39; Ta 3.09 -0.84 5.26; Si -4.18 -0.01 -4.62; Si -1.93 3.91 -4.59; Ta -1.41 -3.46 5.25; N -5.88 -2.48 1.09; Ta 1.60 -3.46 5.26; Si 2.56 3.89 -4.62; Si -5.25 -3.30 -2.35; Mo -4.17 -2.62 -4.60; N -1.43 0.03 6.67; N 1.58 0.02 6.66; Mo -0.79 -0.67 -6.84; Si 1.47 0.64 -6.85; Si 4.84 2.61 -4.56; N 0.09 -2.59 6.66; Si -0.82 1.93 -6.85; N 0.08 2.64 6.69; Ta 4.60 1.77 5.25; Mo 5.96 3.30 -2.38; Si 1.45 -1.98 -6.85; Si -3.04 0.64 -6.85; Si -0.77 -3.27 -6.84; N 6.10 2.62 3.83; Ta -4.43 -3.46 5.27; N -2.92 -2.59 6.66; Mo 1.45 3.25 -6.86; Si -3.06 -1.98 -6.84; N 3.10 -2.58 6.68; N 3.09 2.65 6.66; Mo 3.72 -0.67 -6.86; Si 3.70 1.93 -6.86; N 4.61 0.03 6.67; Ta 0.07 -0.85 8.11; Ta 1.62 1.76 8.09; Ta -1.42 1.77 8.19; Ta -2.90 -0.85 8.12; Ta 3.11 -0.81 8.10; Ta -1.41 -3.43 8.11; Ta 1.60 -3.45 8.19; Si 0.32 -0.02 -9.11; Si -5.30 -3.28 -6.85; Si -1.91 -1.31 -9.10; Mo -1.94 1.29 -9.10; N -1.42 0.01 9.32; N 6.10 2.64 6.70; Mo 0.33 -2.64 -9.10; Si 0.34 2.59 -9.12; Ta 4.59 1.77 8.13; N 1.59 0.03 9.39; Mo 2.58 1.28 -9.13; Si 2.60 -1.31 -9.12; Mo 5.96 3.25 -6.84; N 0.08 -2.58 9.31; N 0.22 2.56 9.33; Ta -4.42 -3.45 8.17; Si -4.21 -0.03 -9.13; Si -1.97 3.88 -9.09; N -2.93 -2.59 9.31; N 3.10 -2.42 9.33; Si 2.56 3.88 -9.13; N 3.06 2.62 9.44; Mo -4.18 -2.63 -9.10; N 4.57 0.02 9.45; Si 4.83 2.59 -9.09; Si 0.88 -0.38 11.04; Si 0.65 2.25 11.04; Mo -0.80 -0.67 -11.32; Mo -1.45 0.82 11.30; Mo 3.07 0.88 10.98; N 5.99 2.58 9.41; Si -0.81 1.90 -11.37; Si 1.48 0.64 -11.49; Si 3.04 -1.90 11.04; Si 1.42 -1.96 -11.37; Si -1.47 -1.74 11.45; Si -3.73 -0.39 11.10; Mo 0.76 -3.00 11.30; Si -3.07 0.64 -11.37; Si -0.79 -3.30 -11.37; Si -3.09 -2.00 -11.32; Mo 1.44 3.24 -11.40; Mo 3.71 -0.67 -11.40; Si 3.08 3.46 11.09; Si -1.41 3.52 11.54; Si 3.67 1.92 -11.43; Mo -3.65 -3.01 11.26; Si 5.42 2.25 11.10; Si -5.29 -3.28 -11.27; Mo 5.93 3.23 -11.33"}, "run_times": ["relaxations with the learned potential PET-MAD, which propose the guest's sites, 3 runs (81 to 141 atoms): 37 to 314 s each on 16 vCPUs (AMD EPYC, Intel Xeon).", "r²SCAN relaxation, 17 runs (81 to 141 atoms): 62 to 2,611 s each on 8 vCPUs (AMD EPYC, Intel Xeon).", "r²SCAN single point, with a search for lower electronic states, in the DFT code, 4 runs (81 atoms): 231 to 407 s each on 8 vCPUs (AMD EPYC).", "PBEsol stresses of the perfect crystal, for its lattice, in the DFT code (3 atoms): 20 s on 16 vCPUs (AMD EPYC).", "PBEsol single point, with a search for lower electronic states, in the DFT code, 4 runs (81 atoms): 78 to 196 s each on 8 vCPUs (AMD EPYC, Intel Xeon).", "RPBE stresses of the perfect crystal, for its lattice, in the DFT code (3 atoms): 19 s on 16 vCPUs (AMD EPYC).", "RPBE single point, with a search for lower electronic states, in the DFT code, 4 runs (81 atoms): 99 to 221 s each on 8 vCPUs (AMD EPYC).", "r²SCAN single point, with a search for lower electronic states, in the DFT code, 7 runs (141 atoms): 46 to 127 s each on one H200.", "PBEsol single point, with a search for lower electronic states, in the DFT code, 5 runs (141 atoms): 24 to 44 s each on one H200.", "RPBE single point, with a search for lower electronic states, in the DFT code, 5 runs (141 atoms): 24 to 45 s each on one H200.", "rev-vdW-DF2 stresses of the perfect crystal, for its lattice, in the DFT code (3 atoms): 36 s on 16 vCPUs (Intel Xeon).", "rev-vdW-DF2 single point, with a search for lower electronic states, in the DFT code, 2 runs (81 atoms): 112 to 207 s each on 8 vCPUs (AMD EPYC, Intel Xeon).", "r²SCAN relaxation (432 atoms): 30 s on one H100.", "r²SCAN single point, with a search for lower electronic states, in the DFT code, 2 runs (432 atoms): 45 to 69 s each on one H100.", "PBEsol single point, with a search for lower electronic states, in the DFT code, 2 runs (432 atoms): 21 to 35 s each on one H100.", "RPBE single point, with a search for lower electronic states, in the DFT code, 2 runs (432 atoms): 20 to 32 s each on one H100.", "rev-vdW-DF2 single point, with a search for lower electronic states, in the DFT code, 2 runs (432 atoms): 21 to 34 s each on one H100."]}